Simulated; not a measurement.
{"film": "amorphous In–Ga–Zn oxide (In:Ga:Zn = 5:1:6)", "defect": "one added H", "series": "Added H atoms in amorphous In–Ga–Zn oxide (In:Ga:Zn = 5:1:6), from site to site", "method": "Plane-wave PAW DFT in our DFT code, at the one k-point (¼, ¼, ¼) and at the film's own fixed lattice. r²SCAN found the structures, with the middle of a smooth cutoff at 330 eV in the searches and then at 540 eV. HSE06, DD-PBE0 and HISS are single points at those structures, at 510 eV. DD-PBE0 has 1/ε∞ = 0.256 of exact exchange, by the film's calculated ε∞, and HISS is a double range-separated hybrid. An even number of electrons was relaxed without spin, and then tested for a lower magnetic state in r²SCAN, but in the hybrids only at saddles with a narrow gap. \"HSE06, relaxed\" is no single point, but has each structure converged again in HSE06. At each charge DFT relaxed starting structures about the site, and for a full shell that stayed there a learned potential proposed more. The lowest form at the site was taken, which needn't be the lowest in the cell. Where hops were searched, it then settled, step by step, into any lower minimum that it reaches with its electrons kept, either over less than 0.2 eV or, if that minimum is no hop away, by a way no higher than its lowest hop. Values are for the settled form unless they say otherwise. H was searched throughout one sphere, of radius 3.5 Å about an O, so its forms lie at different places. At +1 it's a hydroxyl. At −1 it was searched as H⁻ on metal, and separately as a hydroxyl beside two electrons that metals trap within 4.2 Å of the H, and a level takes the lower of those in each method unless it says otherwise. That second search mostly began by drawing two metals together as the O between them made way. It had no learned potential, hops or settling, so how fast its form arises is unknown, and charge 0 wasn't started from it. A hop moves an O or H by over 1.5 Å to another site, or changes what an H is bonded to. It keeps any trapped electrons at every minimum and saddle on its way, and in r²SCAN has a barrier back of at least 0.15 eV. Its barrier is r²SCAN's highest saddle over the start, with no zero-point energy or correction for images. Where it has several, those within 0.1 eV of that one were tested too, and some lower ones, as where its prefactor is large. Its rate adds the waiting time over any of them that lengthens the wait by a quarter or more in some method. An untested one may still be the slowest. A rate is along that one way, and counts no time in any minimum but the start. A hop's end may fall further. A single hop may be undone, so these aren't the activation energies of diffusion. Climbing-image nudged elastic bands (NEBs) ran towards the likeliest neighbouring minima. A saddle was sought at each hump, and any that converged was relaxed down both sides, until saddles, or NEBs with no hump, joined the two ends, or a few rounds had run. The lowest hops found are given, with each sort of end in turn. Rates are from harmonic transition-state theory with quantum modes and no thermal expansion, times Skodje and Truhlar's tunnelling factor for a parabolic barrier. A prefactor is one saddle's rate divided by exp(−barrier/kT), so it includes the zero-point energy, which the barrier leaves out. Every method's rate has r²SCAN's prefactor, in which any other mode within 15 cm⁻¹ of zero counts as 15. The modes are the whole cell's, at the lower cutoff. Structures and charges are r²SCAN's. In, Ga and Zn count as bonded to O within 2.65, 2.35 and 2.5 Å, and to H within 2.45, 2.2 and 2.25. A bond to O is broken or made if it passes that by 0.15 Å on both sides. Coordinates are in Å from the O, the vacant site, the H or the middle of two H.", "film's_making": "The film is modelled by 7 cubic, periodic and stoichiometric cells of 162 atoms, with no surface and no hydrogen of their own. A learned potential cooled each from a melt, at 10 K/ps from 1,900 to 700 K, at no pressure. 1 more of this film's cells was dropped for beginning to crystallise. r²SCAN relaxed the cells to zero pressure, though a cube keeps a shear stress of about 1 GPa, and aged them: it put a vacancy (neutral, and +2) or a proton at each O, or a hydride beside each metal atom, relaxed, undid that and relaxed again, and kept any form that was over 0.04 eV lower with no O–O or metal–metal bond. A wider search can still find lower ones. A sputtered or ALD film isn't made so, and its structure may differ.", "known_errors": "At 34 sites r²SCAN's search was repeated with twice the effort and another seed. Of their 50 lowest barriers, 37 stayed within 0.05 eV. The rest moved by a median of 24%, and three several-fold, mostly as the defect began in another form. At the full cutoff and with opposite finite differences, 12 hops' r²SCAN prefactors moved by 0.08 of a decade (root mean square; 20%), but the harmonic approximation itself wasn't tested. Converged again in cells eight times as large, in r²SCAN at the lower cutoff, 61 barriers moved by 0.10 eV (root mean square; 12% of their mean), and most where the defect rearranges the film widely. Nine more had saddles whose filled level lay over r²SCAN's conduction edge or within 0.3 eV of it, and at least four of those ionised. Even with their electrons kept at the defect, the nine fell by 25% on average (17% in HSE06 at those structures), and two by over 75%. At the same structures, 31 r²SCAN barriers differed in VASP by 0.05 eV (root mean square; 6%). Against the RPA at the same structures, 36 barriers of defects with H were on average 12% lower in r²SCAN, and 7 to 8% in HSE06 and DD-PBE0, while HISS's scattered by 12%. For 24 of bare vacancies, the root mean square difference was 5% in HSE06 and DD-PBE0, 10% in r²SCAN and 14% in HISS. ", "lab_check": "We found no measurement of single hops in a film, or of H⁻'s, so only H⁺'s long-range diffusion was tested. For H⁺ in crystalline In₂O₃, HSE06's diffusivity at 450 °C was 6 times the measured one, within our bar of 30 times, but its activation energy was 44% (0.21 eV) too high, which misses our bar of 25%. In amorphous InGaZnO₄, HSE06's diffusivity (a geometric mean of eight cells) was off from four measured ones by a factor of 12 (from the logarithms' root mean square), within the bar of 30, being about 12 times too low at 100 °C and 19 times too high at 400. Its activation energy was 54% (0.44 eV) over the slope through those four, which misses the bar of 25%, and the other methods' were 46 to 68% over. The search was widened after the first comparison, in which HSE06 had a factor of 14 and 61%. The four are from one study, by way of a later paper's figure, of films rich in H whose ratio we took to be 1:1:1, and don't lie on one line: deuterium's slope up to 200 °C is 0.89 eV, and H's from 300 °C is 1.29. In crystalline ZnO, where we set no bar as measured slopes disagree, HSE06's diffusivity at 300 °C was about 85 times two measured ones, which traps may lower. Models of films' anneals and transistors' drift that were built on like calculations have missed their tests against measurements.", "cell": {"atoms": "In30 Ga6 Zn36 O90", "side_Å": 12.66, "film's_density_g/cm³": 6.14}, "site": "cell 1, site 149, an O that was chosen at random, apart from its cell's others", "charges": [{"charge": "+1", "start": {"hydrogen_is": "a hydroxyl", "hydrogen": [{"nearest_O_Å": 0.994, "next_O_Å": 1.73, "between_those_O_Å": 2.7, "nearest_O's_metals": "In at 2.14 Å (5 O), In at 2.20 Å (6 O), Zn at 2.47 Å (5 O)", "Bader_charge_e": 0.61}]}, "search": "30 relaxations at neighbouring places, 55 NEBs and 66 saddles", "hops": [{"hop": "the proton moves to another O", "saddles_on_the_way": 2, "H_moves_Å": [1.59], "film's_change": {"furthest_move": "O by 1.23 Å", "move_over_0.5_Å": "1 O", "bonds_broken": "1 In–O and 1 Zn–O", "bonds_made": "3 In–O"}, "saddle": {"its_unstable_mode_moves_most": "H", "hydrogen": [{"nearest_O_Å": 1.161, "next_O_Å": 1.3, "between_those_O_Å": 2.44, "nearest_O's_metals": "Zn at 2.03 Å (4 O), In at 2.15 Å (4 O), In at 2.24 Å (5 O)", "Bader_charge_e": 0.61}], "atoms_within_3.5_Å_of_the_moving_H_xyz": "H 0.00 0.00 0.00; O 0.82 0.60 0.56; O -0.96 -0.36 -0.80; Zn -0.73 1.91 0.70; In 2.03 1.24 -1.10; In 0.32 -1.49 -2.25; O 1.30 -2.64 -0.80; O 0.59 2.60 -1.52; In -1.67 -0.93 2.40; In -1.65 1.10 -2.37; O -2.09 1.18 2.03; O -2.21 2.16 -0.65; In 1.93 0.65 2.51; O 1.88 -0.10 -2.67; Zn 2.16 -2.36 0.90; O 0.19 -0.31 3.30; In -2.86 -1.54 -0.86", "imaginary_wavenumber_cm⁻¹": 798}, "end": {"hydrogen_is": "a hydroxyl", "hydrogen": [{"nearest_O_Å": 0.976, "next_O_Å": 2.22, "between_those_O_Å": 2.74, "nearest_O's_metals": "Zn at 2.10 Å (5 O), In at 2.20 Å (4 O), In at 2.21 Å (5 O)", "Bader_charge_e": 0.59}]}, "end_over_the_start_eV": {"r²SCAN": 0.13, "HSE06": 0.21, "DD-PBE0": 0.21, "HISS": 0.3, "HSE06, relaxed": 0.21}, "barrier_eV": {"r²SCAN": 0.29, "HSE06": 0.41, "DD-PBE0": 0.41, "HISS": 0.53, "HSE06, relaxed": 0.4}, "barrier's_range_across_methods": {"eV": 0.24, "percent_of_their_mean": 58}, "zero-point_change_eV": -0.15, "other_saddles_that_slow_it": [{"over_r²SCAN's_highest_eV": {"r²SCAN": -0.03, "HSE06": -0.08, "DD-PBE0": -0.09, "HISS": -0.13}, "imaginary_wavenumber_cm⁻¹": 62, "zero-point_change_eV": -0.03, "prefactor_THz": {"100 °C": 11.0, "250 °C": 10.0, "400 °C": 10.0}}], "rates": {"100 °C": {"prefactor_THz": 670.0, "log10_of_the_rate_per_second": {"r²SCAN": 9.5, "HSE06": 8.6, "DD-PBE0": 8.6, "HISS": 7.4, "HSE06, relaxed": 8.6}, "range_in_decades": 2.1, "H's_rate_over_D's": 1.0}, "250 °C": {"prefactor_THz": 240.0, "log10_of_the_rate_per_second": {"r²SCAN": 10.5, "HSE06": 9.8, "DD-PBE0": 9.8, "HISS": 8.9, "HSE06, relaxed": 9.8}, "range_in_decades": 1.5, "H's_rate_over_D's": 1.1}, "400 °C": {"prefactor_THz": 140.0, "log10_of_the_rate_per_second": {"r²SCAN": 11.0, "HSE06": 10.5, "DD-PBE0": 10.5, "HISS": 9.8, "HSE06, relaxed": 10.5}, "range_in_decades": 1.2, "H's_rate_over_D's": 1.1}}, "notes": ["Its rates, and H's over D's (in r²SCAN), count the other saddle given too, while the barrier and the prefactor beside them are those of r²SCAN's highest alone. A height over it is from single points at both saddles, as the search left them, with spin tested only at a narrow gap. Relaxed HSE06 takes HSE06's."]}, {"hop": "the proton moves to another O", "saddles_on_the_way": 1, "H_moves_Å": [1.02], "film's_change": {"furthest_move": "O by 1.25 Å", "move_over_0.5_Å": "1 O", "bonds_broken": "1 In–O", "bonds_made": "2 In–O"}, "saddle": {"its_unstable_mode_moves_most": "O", "hydrogen": [{"nearest_O_Å": 0.988, "next_O_Å": 1.89, "between_those_O_Å": 2.69, "nearest_O's_metals": "Zn at 2.03 Å (4 O), Zn at 2.05 Å (4 O), In at 2.18 Å (6 O)", "Bader_charge_e": 0.6}], "moving_O's_metals": "In at 2.08 Å (5 O), Zn at 2.28 Å (5 O), In at 2.36 Å (6 O), In at 2.65 Å (6 O)", "atoms_within_3.5_Å_of_the_moving_O_xyz": "O 0.00 0.00 0.00; H 1.20 -1.43 0.29; In -1.81 -0.93 -0.45; Zn 0.45 2.07 0.83; In 1.28 -0.65 -1.87; In -0.56 -0.30 2.57; O 1.96 -1.84 -0.18; O 2.22 1.32 0.93; O -0.63 -1.54 -2.25; O -1.05 2.70 -0.42; O -2.09 -1.43 1.64; O -1.01 1.82 2.29; In -0.81 1.93 -2.30; O -3.19 0.61 0.34; Zn -2.40 2.32 0.97", "imaginary_wavenumber_cm⁻¹": 98}, "end": {"hydrogen_is": "a hydroxyl", "hydrogen": [{"nearest_O_Å": 0.97, "next_O_Å": 2.53, "between_those_O_Å": 2.9, "nearest_O's_metals": "Zn at 2.07 Å (4 O), Zn at 2.09 Å (4 O), In at 2.20 Å (6 O)", "Bader_charge_e": 0.57}]}, "end_over_the_start_eV": {"r²SCAN": 0.12, "HSE06": 0.15, "DD-PBE0": 0.15, "HISS": 0.2, "HSE06, relaxed": 0.14}, "barrier_eV": {"r²SCAN": 0.48, "HSE06": 0.55, "DD-PBE0": 0.56, "HISS": 0.68, "HSE06, relaxed": 0.55}, "barrier's_range_across_methods": {"eV": 0.2, "percent_of_their_mean": 35}, "zero-point_change_eV": -0.03, "rates": {"100 °C": {"prefactor_THz": 15.0, "log10_of_the_rate_per_second": {"r²SCAN": 6.7, "HSE06": 5.7, "DD-PBE0": 5.7, "HISS": 4.0, "HSE06, relaxed": 5.7}, "range_in_decades": 2.7, "H's_rate_over_D's": 0.9}, "250 °C": {"prefactor_THz": 14.0, "log10_of_the_rate_per_second": {"r²SCAN": 8.5, "HSE06": 7.8, "DD-PBE0": 7.8, "HISS": 6.6, "HSE06, relaxed": 7.8}, "range_in_decades": 1.9, "H's_rate_over_D's": 1.0}, "400 °C": {"prefactor_THz": 14.0, "log10_of_the_rate_per_second": {"r²SCAN": 9.6, "HSE06": 9.0, "DD-PBE0": 9.0, "HISS": 8.1, "HSE06, relaxed": 9.0}, "range_in_decades": 1.5, "H's_rate_over_D's": 1.0}}}, {"hop": "the proton moves to another O", "saddles_on_the_way": 4, "at_the_highest": "a rearrangement on the way", "H_moves_Å": [3.77], "film's_change": {"furthest_move": "O by 1.97 Å", "move_over_0.5_Å": "8 O, 3 Zn, 2 In and 1 Ga", "bonds_broken": "4 In–O, 1 Ga–O and 3 Zn–O", "bonds_made": "5 In–O, 1 Ga–O and 5 Zn–O"}, "saddle": {"its_unstable_mode_moves_most": "H", "hydrogen": [{"nearest_O_Å": 0.989, "next_O_Å": 1.78, "between_those_O_Å": 2.76, "nearest_O's_metals": "In at 2.15 Å (5 O), In at 2.34 Å (6 O)", "Bader_charge_e": 0.57}], "atoms_within_3.5_Å_of_the_moving_H_xyz": "H 0.00 0.00 0.00; O -0.59 -0.79 0.05; O 0.92 1.46 -0.46; Zn 0.01 0.49 2.16; In -1.67 0.07 -1.60; O 1.59 -0.44 1.75; In 2.45 0.18 -0.03; In 0.63 -2.40 -1.13; O 2.25 -1.14 -1.63; O -0.33 -1.21 -2.78; O -2.95 0.99 -0.16; Zn 0.87 2.15 -2.27; Zn 0.75 3.13 0.59; O -0.87 1.48 -2.86; O 0.28 2.41 2.40; O -1.70 0.09 2.97", "imaginary_wavenumber_cm⁻¹": 74}, "end": {"hydrogen_is": "a hydroxyl", "hydrogen": [{"nearest_O_Å": 1.004, "next_O_Å": 1.66, "between_those_O_Å": 2.62, "nearest_O's_metals": "Zn at 1.99 Å (4 O), In at 2.11 Å (4 O), Zn at 2.11 Å (4 O)", "Bader_charge_e": 0.59}]}, "end_over_the_start_eV": {"r²SCAN": 0.74, "HSE06": 0.8, "DD-PBE0": 0.81, "HISS": 0.93, "HSE06, relaxed": 0.81}, "barrier_eV": {"r²SCAN": 1.12, "HSE06": 1.14, "DD-PBE0": 1.14, "HISS": 1.19, "HSE06, relaxed": 1.13}, "barrier's_range_across_methods": {"eV": 0.08, "percent_of_their_mean": 7}, "zero-point_change_eV": -0.02, "rates": {"100 °C": {"prefactor_THz": 45.0, "log10_of_the_rate_per_second": {"r²SCAN": -1.4, "HSE06": -1.7, "DD-PBE0": -1.7, "HISS": -2.5, "HSE06, relaxed": -1.6}, "range_in_decades": 1.0, "H's_rate_over_D's": 1.0}, "250 °C": {"prefactor_THz": 46.0, "log10_of_the_rate_per_second": {"r²SCAN": 2.9, "HSE06": 2.7, "DD-PBE0": 2.7, "HISS": 2.2, "HSE06, relaxed": 2.8}, "range_in_decades": 0.7, "H's_rate_over_D's": 1.0}, "400 °C": {"prefactor_THz": 47.0, "log10_of_the_rate_per_second": {"r²SCAN": 5.3, "HSE06": 5.2, "DD-PBE0": 5.2, "HISS": 4.7, "HSE06, relaxed": 5.2}, "range_in_decades": 0.6, "H's_rate_over_D's": 1.0}}}]}, {"charge": "−1", "start": {"hydrogen_is": "H on metal", "hydrogen": [{"nearest_O_Å": 2.629, "its_metals": "In at 1.84 Å (5 O), Zn at 2.21 Å (4 O)", "Bader_charge_e": -0.41}]}, "search": "22 relaxations at neighbouring places, 14 NEBs and 18 saddles", "ionising": "It can give electrons to the conduction band, as it becomes a hydroxyl. In r²SCAN the lowest such way found has its top 0.59 eV over the start. That is only an upper bound, and has no rate, since the band lies well over its true edge at this k-point.", "hops": [{"hop": "H moves among the metals", "saddles_on_the_way": 1, "H_moves_Å": [2.25], "film's_change": {"furthest_move": "O by 1.05 Å", "move_over_0.5_Å": "4 O and 3 Zn", "bonds_broken": "1 In–O and 4 Zn–O", "bonds_made": "2 In–O and 1 Zn–O"}, "saddle": {"its_unstable_mode_moves_most": "H", "hydrogen": [{"nearest_O_Å": 2.495, "its_metals": "Zn at 1.61 Å (4 O)", "Bader_charge_e": -0.42}], "atoms_within_3.5_Å_of_the_moving_H_xyz": "H 0.00 0.00 0.00; Zn 1.11 -1.15 0.18; O 0.22 2.47 0.25; O -1.91 0.64 -1.60; O 0.59 -1.93 -1.71; O 1.90 -0.24 1.99; In 0.99 2.07 -1.60; O -0.60 0.72 2.67; In 1.19 1.72 1.91; In -2.38 0.08 1.63; Zn 0.13 -1.18 2.63; In -0.58 -0.56 -2.85; O 0.56 -2.75 1.31; O 2.99 -1.38 -0.40; Zn -1.60 2.98 0.12; O 1.01 0.80 -3.25", "imaginary_wavenumber_cm⁻¹": 295}, "end": {"hydrogen_is": "H on metal", "hydrogen": [{"nearest_O_Å": 2.54, "its_metals": "Zn at 1.71 Å (4 O), In at 1.90 Å (4 O)", "Bader_charge_e": -0.46}]}, "end_over_the_start_eV": {"r²SCAN": 0.23, "HSE06": 0.33, "DD-PBE0": 0.33, "HISS": 0.37, "HSE06, relaxed": 0.33}, "barrier_eV": {"r²SCAN": 0.51, "HSE06": 0.6, "DD-PBE0": 0.6, "HISS": 0.63, "HSE06, relaxed": 0.59}, "barrier's_range_across_methods": {"eV": 0.12, "percent_of_their_mean": 20}, "zero-point_change_eV": 0.0, "rates": {"100 °C": {"prefactor_THz": 1.2, "log10_of_the_rate_per_second": {"r²SCAN": 5.2, "HSE06": 4.0, "DD-PBE0": 4.0, "HISS": 3.6, "HSE06, relaxed": 4.1}, "range_in_decades": 1.6, "H's_rate_over_D's": 1.3}, "250 °C": {"prefactor_THz": 1.3, "log10_of_the_rate_per_second": {"r²SCAN": 7.2, "HSE06": 6.3, "DD-PBE0": 6.3, "HISS": 6.0, "HSE06, relaxed": 6.4}, "range_in_decades": 1.1, "H's_rate_over_D's": 1.3}, "400 °C": {"prefactor_THz": 1.3, "log10_of_the_rate_per_second": {"r²SCAN": 8.3, "HSE06": 7.6, "DD-PBE0": 7.6, "HISS": 7.4, "HSE06, relaxed": 7.7}, "range_in_decades": 0.9, "H's_rate_over_D's": 1.3}}}, {"hop": "H moves among the metals", "saddles_on_the_way": 1, "H_moves_Å": [2.46], "film's_change": {"furthest_move": "O by 1.37 Å", "move_over_0.5_Å": "2 O", "bonds_broken": "3 In–O and 1 Zn–O", "bonds_made": "1 In–O and 1 Zn–O"}, "saddle": {"its_unstable_mode_moves_most": "O", "hydrogen": [{"nearest_O_Å": 2.015, "its_metals": "In at 1.71 Å (4 O), Zn at 1.85 Å (4 O)", "Bader_charge_e": -0.31}], "moving_O's_metals": "Zn at 1.94 Å (4 O), Zn at 1.97 Å (5 O), Zn at 2.19 Å (5 O), Zn at 2.38 Å (4 O), In at 2.65 Å (6 O)", "atoms_within_3.5_Å_of_the_moving_O_xyz": "O 0.00 0.00 0.00; Zn -1.07 0.00 -1.61; Zn 0.56 -0.10 1.88; Zn 0.58 2.11 -0.08; Zn 1.80 -0.26 -1.54; In -2.49 0.18 0.87; H 1.33 -2.02 -1.24; O 0.68 1.91 1.88; O 0.38 0.35 -2.85; In 0.86 -2.81 0.20; O -1.37 -0.02 2.62; O 2.44 1.60 -0.82; O -0.71 2.63 -1.56; O -2.89 0.76 -1.11; O 0.28 -2.51 2.13; O -1.73 -1.80 -2.18; O -2.59 -2.04 1.10", "imaginary_wavenumber_cm⁻¹": 134}, "end": {"hydrogen_is": "H on metal", "hydrogen": [{"nearest_O_Å": 2.394, "its_metals": "Zn at 1.72 Å (5 O), In at 1.75 Å (4 O)", "Bader_charge_e": -0.39}]}, "end_over_the_start_eV": {"r²SCAN": 0.28, "HSE06": 0.26, "DD-PBE0": 0.26, "HISS": 0.22, "HSE06, relaxed": 0.24}, "barrier_eV": {"r²SCAN": 0.53, "HSE06": 0.49, "DD-PBE0": 0.49, "HISS": 0.47, "HSE06, relaxed": 0.48}, "barrier's_range_across_methods": {"eV": 0.06, "percent_of_their_mean": 12}, "zero-point_change_eV": 0.02, "rates": {"100 °C": {"prefactor_THz": 9.7, "log10_of_the_rate_per_second": {"r²SCAN": 5.8, "HSE06": 6.4, "DD-PBE0": 6.3, "HISS": 6.6, "HSE06, relaxed": 6.5}, "range_in_decades": 0.8, "H's_rate_over_D's": 0.8}, "250 °C": {"prefactor_THz": 13.0, "log10_of_the_rate_per_second": {"r²SCAN": 8.0, "HSE06": 8.4, "DD-PBE0": 8.4, "HISS": 8.6, "HSE06, relaxed": 8.5}, "range_in_decades": 0.6, "H's_rate_over_D's": 0.9}, "400 °C": {"prefactor_THz": 15.0, "log10_of_the_rate_per_second": {"r²SCAN": 9.2, "HSE06": 9.5, "DD-PBE0": 9.5, "HISS": 9.6, "HSE06, relaxed": 9.6}, "range_in_decades": 0.4, "H's_rate_over_D's": 0.9}}}]}], "note_on_the_runs": "A run of rough relaxations has up to four, with the time of all and the steps of the longest.", "run_times": ["rough r²SCAN relaxations of a search, in our DFT code, 15 runs (163 atoms): 61 to 597 s each on 8 vCPUs (AMD EPYC).", "rough r²SCAN bands, with their saddles and descents, in our DFT code, 69 runs (163 atoms): 117 to 2,304 s each on 8 vCPUs (AMD EPYC, Intel Xeon).", "r²SCAN saddle search and single point, in our DFT code, 6 runs (163 atoms): 258 to 326 s each on 8 vCPUs (AMD EPYC).", "single points in HSE06, DD-PBE0, HISS, with the search for lower states, in our DFT code, 10 runs (163 atoms): 35 to 65 s each on one H200.", "HSE06 saddle search and single point, in our DFT code, 5 runs (163 atoms): 30 to 38 s each on one H200.", "r²SCAN relaxation and single point, in our DFT code, 5 runs (163 atoms): 201 to 296 s each on 8 vCPUs (AMD EPYC).", "HSE06 relaxation and single point, in our DFT code, 5 runs (163 atoms): 22 to 28 s each on one H200.", "the whole cell's rough r²SCAN force constants, by finite differences, in our DFT code, 7 runs (163 atoms): 165 to 216 s each on one H200.", "the whole cell's rough r²SCAN force constants, by finite differences, in our DFT code (163 atoms): 187 s on one H100.", "single points in r²SCAN, HSE06, DD-PBE0, HISS, with the search for lower states, in our DFT code, 2 runs (163 atoms): 44 to 46 s each on one H100."]}